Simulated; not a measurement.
{"formula": "ZnIn2S4", "space_group": "I-42m", "property": "refractive index and optical absorption", "method": {"name": "r²SCAN by independent particles, moved to HSE06's gap, without excitons, local fields, phonons or spin–orbit coupling", "program": "dft", "known_error": "In our tests on 54 crystals with direct gaps over 1.2 eV, it missed the refractive index measured below the gap by 3% on average, while Abbe numbers were about a quarter too high, and absorption near the edge was often only half the measured."}, "notes": ["The onsets share the error of HSE06's gap. In our tests on 150 semiconductors to which it gave 1 to 4 eV, HSE06 missed the measured gap by 0.3 eV on average, and was up to about 1 eV too narrow in ionic ones.", "The remaining notes are on the crystal's structure and ground state.", "The gap in r²SCAN is typically 20 to 30% too narrow, by our tests."], "caution": "The crystal's structure or ground state is in some doubt; see the notes after the results.", "structure": {"cell": {"a": 5.593, "c": 10.892}, "sites": [["Zn", "2a", 0, 0, 0], ["In", "4d", 0, 0.5, 0.25], ["S", "8i", 0.2479, 0.2479, 0.3873]], "relaxed_in": "r²SCAN", "starting_structure": "a calculated one from the Open Quantum Materials Database"}, "values": {"refractive_index_at_long_wavelengths": 2.33, "electronic_permittivity": 5.43, "refractive_index_at_589_nm": 2.47, "refractive_index_at_589_nm_by_polarisation": {"across c": 2.46, "along c": 2.5}, "birefringence_at_long_wavelengths": 0.031, "birefringence_at_589_nm": 0.037, "abbe_number": null, "onset_of_direct_absorption_at_1_per_μm_eV": 2.57, "onset_above_band_gap_eV": 0.04, "onset_of_direct_absorption_at_10_per_μm_eV": 3.7, "direct_absorption_at_589_nm_per_μm": 0, "efficiency_of_an_ideal_solar_cell_0.5_μm_thick_by_direct_absorption_percent": 10.8}, "measured": ["Measured on ZnIn2S4 (layered): electronic permittivity 6 (in the basal plane, 300 K, infrared).", "Measured on ZnIn2S4 (R3m): refractive index 2.5 (single crystal, at 480 nm, interference fringes at 10 micrometre wavelength)."], "ground_state": {"method": "r²SCAN", "program": "dft", "energy_above_hull_meV_per_atom": 11, "magnetic_order": "none"}, "notes_on_the_results": {"notes": ["Every transition is moved up by 0.58 eV, which makes the least direct gap 2.53 eV, as in HSE06. That is also its band gap.", "The transition across r²SCAN's least direct gap, at Γ, is allowed: its Kane energy 2|p|²/m is 4.45 eV, as a mean over polarisations (6.7 across c and 0.00 along c). That is summed over the 2 transitions within about 0.03 eV of the lowest. Another strong transition lies only 0.13 eV higher, and isn't counted.", "Some polarisation reaches 1 per μm at 2.55 eV, and at 2.67 eV all of them do, a spread of 0.12 eV. By axis, it is first reached at 2.55 eV across c and 2.67 eV along c.", "Up to 10 eV, the mean ε₂, smoothed by 0.1 eV, has peaks of 8.8 at 6.8 eV and 8.4 at 8.0 eV.", "The mean index rises by 0.1888 from 656 to 486 nm, for an Abbe number of 7.8, which doesn't count, since the crystal absorbs at or near those wavelengths.", "Sunlight (AM1.5G) offers 5.8 mA/cm² above the band gap of 2.53 eV, of which a film 500 nm thick on a mirror, with no reflection at its front, absorbs 5.2. With only the radiative loss of a perfect absorber with that gap, a film's efficiency would be 10.8%.", "The remaining notes are on the crystal's structure and ground state.", "Another structure of this formula, one from the Materials Project in space group Fd-3m, lies 11 meV per atom below the crystal."]}, "run_times": {"this_property": ["HSE06 single point with band energies (7 atoms, 75 k-points, bands at 3 k-points): 20 s on 16 vCPUs (Intel Xeon).", "r²SCAN single point with independent-particle optics (7 atoms, 5×5×5 k-mesh, 63 bands, k·p interpolation between the k-points): 38 s on 4 vCPUs (Intel Xeon).", "r²SCAN single point with independent-particle optics (7 atoms, 5×5×5 k-mesh, 1 k-point for the optics, 13 empty bands): 17 s on 4 vCPUs (Intel Xeon).", "Together these used 9.0 vCPU-minutes."]}}